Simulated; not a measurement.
{"formula": "VFe4Rh", "space_group": "F-43m", "property": "electric field gradients and quadrupole couplings", "method": {"name": "r²SCAN", "program": "dft", "known_error": "In our tests on 74 crystals, none a known magnet or with a U, 83 quadrupole couplings lay typically 10% from the measured ones, but small ones can be far off, and in four salts with nearly degenerate d orbitals Fe's Mössbauer splittings were mostly 1.6 to 3 times too large."}, "notes": ["The gradients are for atoms at rest. Vzz is the tensor's principal value of largest size.", "The gradients are those of the magnetic state, whose order, uneven filling of the orbitals or slight distortion can give a site a gradient or an asymmetry that the structure's symmetry forbids. Where it makes a site's atoms differ, the largest is given.", "The remaining notes are on the crystal's structure and ground state.", "r²SCAN puts the magnetic metals Cr, Fe and Co too low in energy beside many of their compounds, so one that has been made can seem unstable, most of all where that element is among its competing phases.", "r²SCAN can give a metal moments that are too large, or that the real one lacks, and can choose the wrong order."], "caution": "The crystal's structure or ground state is in some doubt; see the notes after the results.", "values": {"sites": {"V": {"Vzz_1e21_V_per_m2": 0.0}, "Fe": {"Vzz_1e21_V_per_m2": -5.77, "asymmetry": 0.0, "Vzz_axis": "along ⟨111⟩"}, "Rh": {"Vzz_1e21_V_per_m2": 0.0}}}, "structure": {"cell": {"a": 6.725}, "sites": [["V", "4a", 0, 0, 0], ["Fe", "16e", 0.6251, 0.6251, 0.6251], ["Rh", "4c", 0.25, 0.25, 0.25]], "relaxed_in": "r²SCAN", "starting_structure": "a calculated one from the Alexandria database"}, "ground_state": {"method": "r²SCAN", "program": "dft", "energy_above_hull_meV_per_atom": 131, "magnetic_order": "ferrimagnetic"}, "notes_on_the_results": {"notes": ["Among the atoms of Fe, Vzz lies along 4 different directions.", "By Löwdin's projections, Fe's d orbitals hold 6.76 electrons, and dxy + dx²−y² − (dxz + dyz)/2 − dz² is −0.15, with z along the axis of Vzz. These counts move charge from anions to cations, so they compare only between sites with like neighbours, and to about 0.03 electron. A positive imbalance makes Vzz more positive, but uneven p orbitals, which aren't counted, often outweigh it.", "The remaining notes are on the crystal's structure and ground state.", "The ground state leaves out spin–orbit coupling, which is strong on Rh, and can change or remove the moments, and with them the order and any gap."]}, "run_times": {"this_property": ["r²SCAN single point with electric field gradients, 2 runs (6 atoms, spin-polarised): 2.4 min (14×14×14 k-mesh) and 2.7 min (17×17×17 k-mesh) on 4 vCPUs (Intel Xeon).", "r²SCAN single point (6 atoms, 11×11×11 k-mesh, spin-polarised): 59 s on 4 vCPUs (Intel Xeon).", "Together these used 24 vCPU-minutes."]}}